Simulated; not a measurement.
{"property": "binding of a point defect to a dislocation", "host": "SiC", "host_structure": "4H", "dislocation": "basal 30° Shockley partial", "burgers_vector": "1/3⟨1-100⟩, 1.78 Å long", "line": "⟨11-20⟩", "glide_plane": "(0001)", "core": "Si core", "form": "glide set, with its core atoms paired along the line", "defect": "P in place of Si", "series": ["Substitutes for Si, and its vacancy, at the basal 30° Shockley partial (Si core) in 4H-SiC, by defect", "P in place of Si at the dislocations of 4H-SiC, by dislocation"], "definition": "The defect's energy in the perfect crystal less that at its best place found at the core, each over the same cell without it, so that a positive value means attraction. The defect is defined by the atoms added and removed, and may take any shape. The main value has the Fermi level at the middle of each method's own gap, and on each side the charge that HSE06 makes stable there, among those found. The cores' own bands keep their filling.", "cell": "A periodic cell of 896 atoms, 12.3 Å long along the line, has two straight dislocations of opposite sign, joined by a ribbon of single Shockley stacking fault. Each lies 17 Å from the nearest other, and the cell was strained to cancel its mean stress, except along the line. The two cores are chemically unlike. One dislocation takes the defect.", "method": "Plane-wave PAW DFT in our DFT code, at 0 K, with no vibrations or spin–orbit coupling. Every run has a cutoff of 330 eV (the middle of its fade, and below the program's default for many elements) and Gaussian smearing of 0.01 eV. r²SCAN relaxed the structures, at its own lattice. The values in HSE06 and a dielectric-dependent r²SCAN hybrid (15.1% exact exchange, which is 1/ε∞ in r²SCAN) are single points on those. Each supercell's energy follows our DFT code's search for lower electronic states, magnetic ones included. The reference is a perfect supercell of 896 atoms with the same length along the line. Forces are under 0.02 eV/Å, at the k-point (¼, ¼, ¼). Charged cells have Kumagai and Oba's correction, with r²SCAN's static permittivity (a mean of 10.0), and the two cells are aligned by the potential at the atoms farthest from the cores. A charge counts only where our own test finds its carriers bound to the defect, and not spread through the cell or along a core. A carrier that only a hybrid's own relaxation would trap is missed.", "search": "At the core the learned potential PET-MAD made 62 relaxations, from unlike sites and from random leaps. At each charge of the main search another learned potential relaxed 41 starts. DFT relaxed 13 structures: the lowest of those and some sites picked for their strain or bonding, and at other charges its own lowest and some with a bond opened. The perfect crystal was searched likewise, with 6 in DFT.", "known_errors": "This kind of calculation missed its small check against measurements. In Si, r²SCAN binds neutral O 44% and neutral B 90% more strongly than measured, and neutral Au 53% more weakly, though measurements average over sites. A weaker check of sites, mostly against images of nitride alloys, passed with 9 of 10: in eight cases in GaN, AlN and diamond (four from one experiment) r²SCAN puts the solute on the observed side of the core, as its size alone would, and in GaN it picks the dislocation that gathers more Al, but not the one that gathers more Mg. Binding energies in other hosts, and the charge levels, are unchecked. In 15 repeats, a cell with 1.8 times the atoms changed r²SCAN's binding by 0.025 eV (3%) on average, and by up to 0.08 eV (20%) for a charged dopant in GaAs. In 5, a longer line changed it by 0.016 eV (1%) on average. In 29 random cases, two searches from different seeds, one twice as wide and neither with exchanges of atoms, gave main values within 0.05 eV in 25. For a vacancy and an interstitial in SiC they differed by 0.6 and 0.7 eV (19 and 66%). In 6 cases the energy at some charge differed by over 0.1 eV, so the other charges and the levels are less sure. On 67 bindings in 14 semiconductors, r²SCAN in VASP differed by 0.024 eV (2%) on average, and at most by 0.18 eV (43%), for Cu in InP. That leaves out five in which VASP ended in another spin state, and those in which it gave no value. In 58 tests of r²SCAN, PBEsol and RPBE on small cells, these settings gave forces within 0.5% of those at 600 eV with the default cores.", "charge": {"at_the_core": 1, "in_the_perfect_crystal": 1}, "binding_energy_eV": {"r²SCAN": 0.77, "HSE06": 0.73, "dielectric-dependent r²SCAN hybrid": 0.78}, "agreement": "All find attraction. They span 0.05 eV, or 7% of their mean size.", "by_charge": {"+1": {"r²SCAN at the core": "3 C + 1 Si at 1.79–2.36 Å, 0.0 μB", "r²SCAN in the perfect crystal": "4 C at 1.82 Å, 0.0 μB", "binding_eV": {"r²SCAN": 0.77, "HSE06": 0.73}}, "0": {"r²SCAN at the core": "3 C at 1.82–1.85 Å, 1.0 μB, but not stable while the clean core is neutral, so the core itself may hold these carriers", "r²SCAN in the perfect crystal": "leaves electrons in a band"}, "−1": {"r²SCAN at the core": "3 C at 1.82–1.84 Å, 0.0 μB, but not stable while the clean core is neutral, so the core itself may hold these carriers", "r²SCAN in the perfect crystal": "leaves electrons in a band"}}, "charge_levels": {"about": "Transitions between the charges that count, in eV above the perfect crystal's valence edge, so with no shallow, hydrogen-like ones. HSE06 has only the charges that r²SCAN makes stable, or nearly so, in or near its gap, at the core or in the crystal. The core's are given only within the window in which the clean core stays neutral, as judged by the clean array's bands and by opening a bond to trap two carriers.", "r²SCAN": {"crystal's_gap": 2.61, "in_the_perfect_crystal": "none found", "window": [0.44, 2.44], "at_the_core": "none found", "binding_eV_with_the_Fermi_level_at_the_window's_ends": [0.77, 0.77]}, "HSE06": {"crystal's_gap": 3.14, "in_the_perfect_crystal": "none found", "window": [0.72, 2.96], "at_the_core": "none found", "binding_eV_with_the_Fermi_level_at_the_window's_ends": [0.73, 0.73]}}, "by_place": {"about": "r²SCAN's binding at each unlike place that it relaxed, with the charge +1 there and in the perfect crystal. The crystal has hexagonal and cubic sites, and the reference is the lower, so a place of the other sort includes their difference.", "columns": ["x from the core's middle (Å)", "y", "the clean site's volume (% over the crystal's)", "nearest atoms", "binding (eV)"], "rows": [[0.1, 0.4, 11.1, "3 C + 1 Si at 1.79–2.36 Å", 0.77], [0.0, 0.4, 11.6, "3 C + 1 Si at 1.79–2.36 Å", 0.76], [0.9, 2.8, -2.9, "4 C at 1.77–1.81 Å", 0.24], [0.9, 2.9, -4.7, "4 C at 1.79–1.82 Å", 0.19], [11.6, 7.8, -0.7, "4 C at 1.82–1.83 Å", -0.03, "between the dislocations"], [0.1, 0.5, 11.1, "3 C at 1.81–1.84 Å", -0.73]]}, "structures_in_r²SCAN": {"about": "Of the main states. Atoms are given in Å from the guest, with z along the line, and at the core y normal to (0001). The crystal's nearest neighbours are 1.89 Å apart. A Löwdin charge depends on its basis, and suits only a comparison of the two places.", "clean_core": {"period_ang": 6.16, "in_6.16_ang_of_line": {"rings_of_3_4_5_or_7_atoms": {"5": 3}, "atoms_without_their_four_usual_neighbours": {"Si bonded to 3 C and 1 Si": 2}}, "shortest_and_longest_bonds_ang": {"Si–C": [1.83, 1.99], "Si–Si": [2.36, 2.36]}, "least_and_greatest_bond_angle_deg": [91, 124]}, "at_the_core": {"ang_from_the_core's_middle": 0.5, "side": "the extra half-plane's (compressed)", "clean_site's_Voronoi_volume_percent_over_the_crystal's": 11.1, "clean_site's_neighbours": {"C": 3, "Si": 1}, "electron's_potential_energy_at_the_clean_site_over_the_far_atoms'_eV": 0.47, "nearest_atoms": "3 C + 1 Si at 1.79–2.36 Å", "ang_off_its_site": 0.04, "host_atoms_that_moved_over_0.3_bonds": 0, "Lowdin_charge_e": 0.93, "moment_added_to_the_cell_muB": 0.0, "charge_correction_eV": 0.07, "atoms": ["P 0.00 0.00 0.00", "C 1.59 -0.81 0.14", "C 0.00 1.76 0.38", "C -1.52 -0.78 0.65", "Si -0.04 -0.01 -2.36", "Si -2.57 -0.19 -0.89", "Si 0.88 2.42 -1.18", "Si 2.53 -0.20 -1.41", "Si -1.79 2.36 0.51", "Si 2.47 -0.20 1.71", "C -1.67 -0.84 -2.41", "Si 1.41 -2.73 -0.18", "Si 0.86 2.36 1.93", "Si -1.37 -2.69 0.97", "C -0.03 1.80 -2.68", "C -2.63 1.70 -1.00", "Si -2.50 -0.18 2.19", "C 2.59 1.69 -1.29", "C -0.42 -3.28 -0.50"]}, "in_the_perfect_crystal": {"nearest_atoms": "4 C at 1.82 Å", "ang_off_its_site": 0.0, "host_atoms_that_moved_over_0.3_bonds": 0, "Lowdin_charge_e": 1.3, "moment_added_to_the_cell_muB": 0.0, "charge_correction_eV": 0.07, "atoms": ["P 0.00 0.00 0.00", "C -1.71 -0.61 0.00", "C 0.86 -0.61 1.49", "C 0.86 -0.61 -1.49", "C 0.00 1.82 0.00", "Si -2.66 0.01 1.55", "Si 2.68 0.01 1.53", "Si -2.66 0.01 -1.55", "Si 2.68 0.01 -1.53", "Si -0.01 0.01 3.08", "Si -0.01 0.01 -3.08", "Si -0.90 2.51 1.55", "Si -0.90 2.51 -1.55", "Si 1.80 2.51 0.00", "Si -1.77 -2.54 0.00", "Si 0.88 -2.54 -1.53", "Si 0.88 -2.54 1.53", "C 0.00 -3.16 0.00"]}}, "run_times": ["r²SCAN relaxation of the host alone in the dipole's cell, with a search for lower electronic states, in our DFT code (896 atoms): 552 s on 32 vCPUs (AMD EPYC).", "a search of a defect's sites and shapes, with the learned potential PET-MAD, 2 runs (896 atoms): 181 to 225 s each on 16 vCPUs (AMD EPYC, Intel Xeon).", "r²SCAN relaxation of the defect in the dipole's cell, with a search for lower electronic states, in our DFT code, 7 runs (896 atoms): 606 to 1,582 s each on 32 vCPUs (AMD EPYC).", "relaxations with a learned potential, and not DFT, 6 runs (896 atoms): 9 to 23 s each on one shared H100.", "r²SCAN relaxation of the defect in the dipole's cell, with a search for lower electronic states, in our DFT code, 6 runs (896 atoms): 33 to 79 s each on one H100.", "r²SCAN relaxation of the host after the guest has left, in the dipole's cell, with a search for lower electronic states, in our DFT code, 3 runs (896 atoms): 32 to 38 s each on one H100.", "HSE06 single point of the defect in the dipole's cell, with a search for lower electronic states, in our DFT code (896 atoms): 57 s on one H200.", "HSE06 single point of the host alone in the dipole's cell, with a search for lower electronic states, in our DFT code (896 atoms): 57 s on one H200.", "HSE06 single point of the defect in the dipole's cell, with a search for lower electronic states, in our DFT code (896 atoms): 68 s on one H100.", "r²SCAN relaxation of carriers that the clean core traps, in the dipole's cell, with a search for lower electronic states, in our DFT code, 2 runs (896 atoms): 548 to 551 s each on 32 vCPUs (AMD EPYC).", "HSE06 single point of carriers that the clean core traps, in the dipole's cell, with a search for lower electronic states, in our DFT code (896 atoms): 56 s on one H200.", "dielectric-dependent r²SCAN hybrid single point of the defect in the dipole's cell, with a search for lower electronic states, in our DFT code (896 atoms): 80 s on one H200.", "dielectric-dependent r²SCAN hybrid single point of the host alone in the dipole's cell, with a search for lower electronic states, in our DFT code (896 atoms): 78 s on one H200.", "r²SCAN relaxation of the host alone in the perfect supercell, with a search for lower electronic states, in our DFT code (896 atoms): 455 s on 32 vCPUs (AMD EPYC).", "r²SCAN relaxation of the defect in the perfect supercell, with a search for lower electronic states, in our DFT code, 6 runs (896 atoms): 683 to 2,020 s each on 32 vCPUs (AMD EPYC).", "HSE06 single point of the defect in the perfect supercell, with a search for lower electronic states, in our DFT code (896 atoms): 58 s on one H200.", "HSE06 single point of the host alone in the perfect supercell, with a search for lower electronic states, in our DFT code (896 atoms): 61 s on one H200.", "dielectric-dependent r²SCAN hybrid single point of the defect in the perfect supercell, with a search for lower electronic states, in our DFT code (896 atoms): 80 s on one H200.", "dielectric-dependent r²SCAN hybrid single point of the host alone in the perfect supercell, with a search for lower electronic states, in our DFT code (896 atoms): 88 s on one H100."]}